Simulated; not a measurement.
{"formula": "BaSr2In6O12", "space_group": "P-6", "property": "band gap", "method": {"name": "HSE06, without phonons or spin–orbit coupling, but for the values that name the coupling", "program": "dft", "known_error": "In our tests on 31 oxides and halides of Zn, Cd, Ga, In, Ge, Sn or Sb, HSE06's gap was nearly always narrower than the measured one, by 0.55 eV on average."}, "notes": ["HSE06's band edges were sought on its k-mesh, at points where the ground state's bands lie at or near their edges, and where its own levels pointed to a narrower gap. So a place that symmetry doesn't fix is usually taken from those bands, and is only rough.", "Coordinates of k are in the reciprocal axes of the conventional cell."], "values": {"band_gap_eV": 3.46, "gap_type": "indirect", "valence_top_at": "near k = (0.5, 0, 0.26)", "conduction_bottom_at": "Γ", "least_direct_gap_eV": 3.56, "least_direct_gap_at": "Γ", "band_gap_with_spin_orbit_eV": 3.46}, "structure": {"cell": {"a": 9.996, "c": 3.313}, "sites": [["Ba", "1a", 0, 0, 0], ["Sr", "1c", "1/3", "2/3", 0], ["Sr", "1f", "2/3", "1/3", 0.5], ["In", "3j", 0.0016, 0.3506, 0], ["In", "3k", 0.3494, 0.3487, 0.5], ["O", "3j", 0.115, 0.8035, 0], ["O", "3j", 0.5223, 0.3969, 0], ["O", "3k", 0.1215, 0.52, 0.5], ["O", "3k", 0.2873, 0.104, 0.5]], "relaxed_in": "r²SCAN", "starting_structure": "a calculated one from the Alexandria database"}, "ground_state": {"method": "r²SCAN", "program": "dft", "energy_above_hull_meV_per_atom": 18, "band_gap_eV": 2.59, "magnetic_order": "none"}, "notes_on_the_results": {"notes": ["Spin–orbit coupling doesn't change the gap in r²SCAN on this structure, and so is taken not to change HSE06's."]}, "run_times": {"this_property": ["HSE06 single point with band energies (21 atoms, 63 k-points, bands at 5 k-points): 73 s on 16 vCPUs (AMD EPYC).", "r²SCAN+SOC single point with band energies (21 atoms, 63 k-points, with a search for the band edges over many further k-points): 53 s on 16 vCPUs (AMD EPYC).", "Together these used 34 vCPU-minutes.", "Of these, the runs added for a study of the band edges with spin–orbit coupling (methods run: r²SCAN+SOC) used 14 vCPU-minutes.", "A calculation may also rest on runs that weren't added for it."]}}